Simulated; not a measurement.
{"formula": "InGaCl4", "space_group": "Pnma", "property": "orbital make-up of the electronic states", "method": {"name": "r²SCAN+rVV10, with Löwdin's projections of the states", "program": "our DFT code", "known_error": "In our tests on 61 crystals, our DFT code and VASP agreed within 0.05 eV on a centre and 1 point on a share nine times in ten, but another choice of orbitals often changes a share by 10 to 60% of itself, and typically moves a centre by 0.1 eV, or by 0.3 for an early metal's d and 0.7 for a metal's p."}, "notes": ["Our DFT code projects the states on free atoms' orbitals, made orthogonal by Löwdin's method, and our own script averages over energy, so counts and shares are approximate.", "A shell's centre is the mean energy of the middle 80% of its filled states, over all its element's atoms, and its marks are the means around their 10% and 90% points. Its count includes its share of the bonds, so a formally empty shell has one too.", "Energies are from the valence-band top, and states are counted down to −17 eV. A shell may have gaps between its marks, so its centre is a mean and needn't be a level. Weight in a distant band can pull a mark far out, and the centre too.", "The shares of the highest filled and the lowest empty state are means over any states that are degenerate with them. Those within 0.3 eV can differ, since a flatter band nearby can outweigh that state.", "The rest of the states lies in shells that aren't named, such as most elements' outer s, or in no orbital, as between the atoms.", "These states are calculated without spin–orbit coupling, which would split In 5p.", "The remaining notes are on the crystal's structure and ground state.", "The gap of a halide in r²SCAN+rVV10 is typically 25 to 35% too narrow, by our tests."], "values": {"filled_shells": {"In 5s": {"electrons_per_atom": 2.0, "centre_eV": -1.54, "lower_mark_eV": -4.1, "upper_mark_eV": -0.1}, "In 5p": {"electrons_per_atom": 0.6, "centre_eV": null, "lower_mark_eV": null, "upper_mark_eV": -1.7}, "Ga 4s": {"electrons_per_atom": 0.8, "centre_eV": -8.61, "lower_mark_eV": -15.4, "upper_mark_eV": -5.9}, "Ga 4p": {"electrons_per_atom": 1.5, "centre_eV": null, "lower_mark_eV": null, "upper_mark_eV": -3.0}, "Cl 3p": {"electrons_per_atom": 5.4, "centre_eV": -2.4, "lower_mark_eV": -4.5, "upper_mark_eV": -1.3}}, "shares_within_0.3_eV_of_the_valence_band_top_percent": {"In 5s": 56, "Cl 3p": 41, "In 5p": 1, "Ga 4p": 1, "the rest": 1}, "shares_within_0.3_eV_of_the_conduction_band_bottom_percent": {"In 5p": 38, "Ga 4s": 30, "Cl 3p": 19, "Ga 4p": 1, "the rest": 12}, "shares_of_the_highest_filled_state_percent": {"In 5s": 54, "Cl 3p": 43, "In 5p": 1, "the rest": 1}, "shares_of_the_lowest_empty_state_percent": {"In 5p": 34, "Ga 4s": 33, "Cl 3p": 20, "In 5s": 1, "the rest": 12}}, "structure": {"cell": {"a": 10.502, "b": 6.974, "c": 9.312}, "sites": [["In", "4c", 0.2034, 0.25, 0.2271], ["Ga", "4c", 0.066, 0.25, 0.6861], ["Cl", "4c", 0.2443, 0.25, 0.5659], ["Cl", "4c", 0.3984, 0.25, 0.9509], ["Cl", "8d", 0.0653, 0.5015, 0.826]], "relaxed_in": "r²SCAN+rVV10", "starting_structure": "a calculated one from the Materials Cloud three-dimensional crystals database, as copied in the data set Massive Atomic Diversity"}, "ground_state": {"method": "r²SCAN+rVV10", "program": "our DFT code", "energy_above_hull_meV_per_atom": 0, "magnetic_order": "none"}, "notes_on_the_results": {"notes": ["Part of In 5p lies far down, among the s bands, which pull its lower mark down to −15.3 eV, and can pull its centre too, which comes out at −4.81 eV, so neither is given as a value.", "Part of Ga 4p lies far down, among the s bands, which pull its lower mark down to −15.5 eV, and can pull its centre too, which comes out at −7.66 eV, so neither is given as a value."]}, "run_times": {"this_property": ["Our DFT code, r²SCAN+rVV10 single point with density of states (24 atoms, 36 k-points, 288-point k-mesh for the density of states): 66 s on 16 vCPUs (AMD EPYC)."]}}